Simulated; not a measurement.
{"formula": "RbInW2O8", "space_group": "P-3m1", "property": "lattice thermal conductivity", "of": {"temperature_K": 300}, "method": {"name": "harmonic phonons by finite displacements in r²SCAN", "program": "Our DFT code for the forces and phonopy 4.13 for the interpolation, with our own scripts for the force constants and sums", "known_error": "In our tests of r²SCAN, 11 of 136 crystals with a measured structure had an imaginary mode, and in 7 crystals whose lowest mode was at 20i to 73i cm⁻¹, VASP's lay within 9 cm⁻¹ of it."}, "notes": ["The values leave out spin–orbit coupling.", "The remaining notes are on the crystal's structure and ground state.", "A real form can lie above another if it is made at high pressure or temperature. DFT can also misrank two forms, as r²SCAN puts rutile above anatase, and hcp Co above bcc.", "In a wide-gap oxide of Ti, V, Nb, Ta, Mo or W, the gap in r²SCAN is typically 0 to 15% below the measured edge of absorption, by our tests."], "caution": "Some of these results are doubtful; see the notes after them.", "values": {"conductivity_W_per_m_K": null}, "structure": {"cell": {"a": 5.875, "c": 7.584}, "sites": [["Rb", "1a", 0, 0, 0], ["In", "1b", 0, 0, 0.5], ["W", "2d", "1/3", "2/3", 0.2564], ["O", "2d", "1/3", "2/3", 0.0274], ["O", "6i", 0.1664, 0.8336, 0.3298]], "relaxed_in": "r²SCAN", "starting_structure": "a calculated one from the Materials Project"}, "ground_state": {"method": "r²SCAN", "program": "our DFT code", "energy_above_hull_meV_per_atom": 18, "magnetic_order": "none"}, "notes_on_the_results": {"notes": ["No conductivity was calculated, since the Boltzmann equation needs every phonon to be real.", "There are imaginary modes at 2 of the 4 wavevectors that were calculated. The lowest calculated mode is 22i cm⁻¹ at A. It has 41% of its kinetic energy on Rb, 40% on O and 19% on W, and moves the atoms mostly perpendicular to c. Rb moves furthest. So the crystal would probably distort at 0 K, unless zero-point motion prevents it. Heat can make such a structure stable, which harmonic phonons can't show.", "The remaining notes are on the crystal's structure and ground state.", "Another structure of this formula, one built by analogy with a form of RbGdW₂O₈, in space group C2/c, lies 17 meV per atom below the crystal."]}, "run_times": {"this_property": ["Our DFT code, r²SCAN single point, 13 runs (12 atoms, 4×4×4 k-mesh): 10 to 23 s each on 4 vCPUs (AMD EPYC), summing to 4.2 min.", "Our DFT code, r²SCAN single point, 29 runs (24 atoms, 32 k-points): 10 to 18 s each on 16 vCPUs (AMD EPYC), summing to 6.0 min.", "Our DFT code, r²SCAN DFPT permittivity and Born charges with their ground state (12 atoms, 48 k-points, further k-points of its own for the field's response): 10 s on 16 vCPUs (AMD EPYC).", "phonopy, phonon spectrum and thermal properties from given force constants (12 atoms): 5 s on 4 vCPUs (Intel Xeon).", "phonopy, phonon density of states from given force constants (12 atoms): 3 s on 4 vCPUs (Intel Xeon).", "Together these used 1.9 vCPU-hours."]}}